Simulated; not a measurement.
{"formula": "LaScGe3", "space_group": "P6_3/mmc", "property": "electric field gradients and quadrupole couplings", "method": {"name": "r²SCAN", "program": "dft", "known_error": "In our tests on 74 crystals, none a known magnet or with a U, 83 quadrupole couplings lay typically 10% from the measured ones, but small ones can be far off, and in four salts with nearly degenerate d orbitals Fe's Mössbauer splittings were mostly 1.6 to 3 times too large."}, "notes": ["The gradients are for atoms at rest. Vzz is the tensor's principal value of largest size. A coupling is the size of eQVzz/h, for the isotope's tabulated quadrupole moment Q (Stone, IAEA, INDC(NDS)-0833, 2021).", "The gradients are those of the magnetic state, whose order, uneven filling of the orbitals or slight distortion can give a site a gradient or an asymmetry that the structure's symmetry forbids. Where it makes a site's atoms differ, the largest is given. An NQR line leaves out the hyperfine field of that order, which would split it."], "caution": "Some of these results are doubtful; see the notes after them.", "structure": {"cell": {"a": 6.422, "c": 6.24}, "sites": [["La", "2c", "1/3", "2/3", 0.25], ["Sc", "2a", 0, 0, 0], ["Ge", "6h", 0.7972, 0.5944, 0.25]], "relaxed_in": "r²SCAN", "starting_structure": "a calculated one from the Alexandria database"}, "values": {"sites": {"La": {"Vzz_1e21_V_per_m2": 3.76, "asymmetry": 0.0, "isotope": "139La", "quadrupole_coupling_size_MHz": 18.7, "highest_NQR_line_MHz": 4.01}, "Sc": {"Vzz_1e21_V_per_m2": 0.36, "asymmetry": 0.0, "Vzz_axis": "along c", "isotope": "45Sc", "quadrupole_coupling_size_MHz": 1.92, "highest_NQR_line_MHz": 0.41}, "Ge": {"Vzz_1e21_V_per_m2": -3.23, "asymmetry": 0.08, "isotope": "73Ge", "quadrupole_coupling_size_MHz": 15.3, "highest_NQR_line_MHz": 2.55}}}, "ground_state": {"method": "r²SCAN", "program": "dft", "energy_above_hull_meV_per_atom": 28, "magnetic_order": "ferromagnetic"}, "notes_on_the_results": {"notes": ["At Sc, a coarser mesh of k-points changes the gradient by 11%.", "At La and Ge, a coarser mesh of k-points may change the gradient by up to a quarter, or by 0.04 × 10²¹ V/m² where it is small.", "The remaining notes are on the crystal's structure and ground state.", "DFT often gives a metal weak moments that the real one lacks, so this one's may not be real."]}, "run_times": {"this_property": ["r²SCAN single point with electric field gradients, 2 runs (10 atoms, spin-polarised): 41 s (10×10×10 k-mesh) and 73 s (13×13×13 k-mesh) on 16 vCPUs (AMD EPYC)."]}}